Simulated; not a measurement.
{"formula": "CsIrTeO6", "space_group": "Imma", "property": "orbital make-up of the electronic states", "method": {"name": "r²SCAN, with Löwdin's projections of the states", "program": "our DFT code", "known_error": "In our tests on 61 crystals, our DFT code and VASP agreed within 0.05 eV on a centre and 1 point on a share nine times in ten, but another choice of orbitals often changes a share by 10 to 60% of itself, and typically moves a centre by 0.1 eV, or by 0.3 for an early metal's d and 0.7 for a metal's p."}, "notes": ["Our DFT code projects the states on free atoms' orbitals, made orthogonal by Löwdin's method, and our own script averages over energy, so counts and shares are approximate.", "A shell's centre is the mean energy of the middle 80% of its filled states, over all its element's atoms, and its marks are the means around their 10% and 90% points. Its count includes its share of the bonds, so a formally empty shell has one too.", "What a shell has below the lowest energy that is counted, as in the 2s bands of N, O and F, is left out, so its count can be short.", "Energies are from the valence-band top, and states are counted down to −12 eV, or −17 for Cs 5p and Te 5s. A shell may have gaps between its marks, so its centre is a mean and needn't be a level. Weight in a distant band can pull a mark far out, and the centre too.", "The shares of the highest filled and the lowest empty state are means over any states that are degenerate with them. Those within 0.3 eV can differ, since a flatter band nearby can outweigh that state.", "The rest of the states lies in shells that aren't named, such as most elements' outer s, or in no orbital, as between the atoms. Most metals' empty p shells aren't projected on, so their neighbours' counts and shares take in part of that weight.", "The empty d shell of Cs isn't projected on, so the other atoms' shares take in part of that weight.", "These states are calculated without spin–orbit coupling, which would split Cs 5p, Ir 5d and Te 5p.", "The remaining notes are on the crystal's structure and ground state.", "The magnetic orders were compared without spin–orbit coupling, which is strong on Ir, and can change which is lowest.", "r²SCAN can choose the wrong magnetic order, or give one to a crystal that really has none."], "caution": "The crystal's structure or ground state is in some doubt; see the notes after the results.", "values": {"filled_shells": {"Cs 5p": {"electrons_per_atom": 6.0, "centre_eV": -6.69, "lower_mark_eV": -7.2, "upper_mark_eV": -5.2}, "Ir 5d": {"electrons_per_atom": 6.3, "centre_eV": -4.33, "lower_mark_eV": -7.8, "upper_mark_eV": -0.4}, "Te 5s": {"electrons_per_atom": 0.7, "centre_eV": -10.77, "lower_mark_eV": -12.0, "upper_mark_eV": -4.7}, "Te 5p": {"electrons_per_atom": 1.3, "centre_eV": -6.8, "lower_mark_eV": -8.8, "upper_mark_eV": -3.3}, "O 2p": {"electrons_per_atom": 4.9, "centre_eV": -3.73, "lower_mark_eV": -7.5, "upper_mark_eV": -1.4}}, "shares_within_0.3_eV_of_the_valence_band_top_percent": {"Ir 5d": 47, "O 2p": 47, "Te 5s": 1, "Te 5p": 1, "the rest": 4}, "shares_within_0.3_eV_of_the_conduction_band_bottom_percent": {"Ir 5d": 53, "O 2p": 41, "Te 5p": 1, "Te 5s": 1, "the rest": 4}, "shares_of_the_highest_filled_state_percent": {"O 2p": 48, "Ir 5d": 48, "Te 5p": 1, "the rest": 3}, "shares_of_the_lowest_empty_state_percent": {"Ir 5d": 57, "O 2p": 36, "Te 5s": 1, "Te 5p": 1, "the rest": 6}}, "structure": {"cell": {"a": 7.121, "b": 7.274, "c": 10.141}, "sites": [["Cs", "4e", 0, 0.25, 0.6238], ["Ir", "4c", 0.25, 0.25, 0.25], ["Te", "4a", 0, 0, 0], ["O", "4e", 0, 0.25, 0.3165], ["O", "4e", 0, 0.25, 0.9309], ["O", "16j", 0.1975, 0.0496, 0.1244]], "relaxed_in": "r²SCAN", "starting_structure": "a calculated one from the Alexandria database"}, "ground_state": {"method": "r²SCAN", "program": "our DFT code", "energy_above_hull_meV_per_atom": 3, "magnetic_order": "antiferromagnetic"}, "notes_on_the_results": {"notes": ["The highest energy at which Cs 5p holds most of the states is −6.53 eV, with no empty range between that and the next filled states.", "The remaining notes are on the crystal's structure and ground state.", "The ground state's band edges weren't searched for again with spin–orbit coupling, so its gap with that may be too wide.", "Without a U, the gap in r²SCAN of a compound with moments on an open d shell can be several times too narrow.", "By the formula's charges, its Ir has four 5d electrons, and in an octahedron spin–orbit coupling usually leaves such an ion with no moment (J = 0). So the real crystal may well have no moments on Ir, and no order of them. In our tests K₂OsBr₆ and Ba₂YIrO₆ kept their moments even with the coupling, though both are really non-magnetic (Warzanowski et al., doi:10.1103/PhysRevB.108.125120, 2023; and Hammerath et al., arXiv:1707.06027, 2017)."]}, "run_times": {"this_property": ["Our DFT code, r²SCAN single point with density of states (36 atoms, 48 k-points, 384-point k-mesh for the density of states, spin-polarised): 1.8 min on 16 vCPUs (AMD EPYC)."]}}